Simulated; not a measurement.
{"formula": "Sr2Ta2O7", "space_group": "Cmc2_1", "property": "spin–orbit splittings at the band edges", "method": {"name": "r²SCAN with spin–orbit coupling", "program": "dft", "known_error": "In our tests on 11 semiconductors with no atom heavier than tellurium, r²SCAN's split-off energies were typically 5% under the measured ones (in Carrier and Wei, arXiv:cond-mat/0403409), while its gaps are usually too narrow, and its spin splittings have had only one test against measurement (Sakano et al., arXiv:1205.3005)."}, "notes": ["The bands, and so the gap, were made self-consistent with spin–orbit coupling, with no atom moved.", "The remaining notes are on the crystal's structure and ground state.", "In a wide-gap oxide of Ti, V, Nb, Ta, Mo or W, the gap in r²SCAN is typically 0 to 15% below the measured edge of absorption, by our tests."], "structure": {"cell": {"a": 3.959, "b": 27.291, "c": 5.7}, "sites": [["Sr", "4a", 0, 0.0533, 0], ["Sr", "4a", 0, 0.2133, 0.4835], ["Ta", "4a", 0, 0.3402, 0.4918], ["Ta", "4a", 0, 0.4449, 0.9975], ["O", "4a", 0, 0.0471, 0.501], ["O", "4a", 0, 0.1494, 0.9979], ["O", "4a", 0, 0.292, 0.7231], ["O", "4a", 0, 0.2954, 0.2468], ["O", "4a", 0, 0.3985, 0.7515], ["O", "4a", 0, 0.403, 0.267], ["O", "4a", 0, 0.4978, 0.7411]], "relaxed_in": "r²SCAN", "starting_structure": "a calculated one from the Materials Project"}, "values": {"r²SCAN_gap_without_the_coupling_eV": 3.5, "r²SCAN_gap_with_the_coupling_eV": 3.46, "valence_top_at": "Γ", "conduction_bottom_at": "Γ", "valence_spin_splitting_meV": 0, "valence_spin_splitting_coefficient_α_eV_Å": "under 0.05", "conduction_spin_splitting_meV": 0, "conduction_spin_splitting_coefficient_α_eV_Å": 0.06}, "measured": ["Measured on Sr2Ta2O7 (Cmcm): band gap 4.55 eV (powder).", "Measured on Sr2Ta2O7 (Cmcm): band gap 4.6 eV (powder)."], "ground_state": {"method": "r²SCAN", "program": "dft", "energy_above_hull_meV_per_atom": 0, "magnetic_order": "none"}, "notes_on_the_results": {"notes": ["Without the coupling, neither edge is a threefold level that lies clear of the other bands, so no split-off energy is given.", "Spins at the valence edge: the band's two branches lie within 1 meV of each other. Near Γ they have no splitting that is linear in k, or one with a coefficient under 0.05 eV Å.", "Spins at the conduction edge: the band's two branches lie within 1 meV of each other. Near Γ they part by 2αk, with a linear coefficient α of 0.06 eV Å along [1 0 0] and next to nothing across it. The spins keep mostly to one axis, along [0 1 0]. Their component along it makes up 98% of their squared length, with each direction of k weighted by its splitting squared."]}, "run_times": {"this_property": ["r²SCAN+SOC single point with band energies (22 atoms, 40 k-points, with a search for the band edges): 8.5 min on 16 vCPUs (AMD EPYC)."]}}